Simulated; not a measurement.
{"formula": "Ba3Yb2O5Cl2", "space_group": "I4/mmm", "property": "electronic permittivity and Born charges", "method": {"name": "HSE06 perturbation theory, with the ions held, on the structure from r²SCAN, in its magnetic order and averaged over that order's domains", "program": "dft", "known_error": "In our tests of HSE06 on 15 magnetic insulators, beside four in which it gave no value or didn't finish, the electronic permittivity was typically 6% from the measured one, and no crystal's mean error was much over 10%, except in two compounds of Eu, whose values were 20 and 51% too high."}, "notes": ["The indices and the reflectance, at normal incidence, hold well below the gap and above the vibrations, and the polarisability is by Clausius and Mossotti's relation. A single permittivity is a mean over directions, and the single index and the reflectance follow from the mean electronic permittivity. The principal indices are listed lowest first, and the birefringence is their spread.", "Tensors have x along a and y in the plane of a and b, and a Born tensor is that of the atom at its site's listed position, with a row for each direction of the field. An element's sites are numbered in the structure's order.", "The structure's stability wasn't tested in HSE06.", "The values leave out spin–orbit coupling.", "The remaining notes are on the crystal's structure and ground state.", "r²SCAN binds trivalent Yb too weakly, by about 0.6 eV for each Yb atom beyond its usual error, and divalent YbCl₂ by 0.4, in our tests against measurement. It also puts Yb's filled 4f levels too high, which narrows the gap of a compound of divalent Yb or closes it.", "Beside the open 4f shell of trivalent Ce, Eu or Yb, the gap in r²SCAN usually opens at the 4f levels, and was 4 to 8 times too narrow in our tests on five oxides.", "With spin–orbit coupling a gap in r²SCAN is usually too narrow, so it needn't be nearer the real one than the gap without.", "r²SCAN can choose the wrong magnetic order, or give one to a crystal that really has none."], "caution": "Some of these results are doubtful; see the notes after them.", "values": {"electronic_permittivity": 3.53, "refractive_index": 1.88, "principal_refractive_indices": [1.87, 1.883, 1.883], "birefringence": 0.013, "reflectance_below_the_gap": 0.093, "electronic_polarisability_Å3_per_formula_unit": 25.8, "electronic_permittivity_tensor": [[3.55, 0, 0], [0, 3.55, 0], [0, 0, 3.5]], "born_charges_e": [{"site": "Ba1", "mean": 2.66, "tensor": [[2.72, 0, 0], [0, 2.72, 0], [0, 0, 2.54]]}, {"site": "Ba2", "mean": 2.63, "tensor": [[2.64, 0, 0], [0, 2.64, 0], [0, 0, 2.59]]}, {"site": "Yb", "mean": 3.58, "tensor": [[3.8, 0, 0], [0, 3.8, 0], [0, 0, 3.13]]}, {"site": "O1", "mean": -2.34, "tensor": [[-1.79, 0, 0], [0, -1.79, 0], [0, 0, -3.43]]}, {"site": "O2", "mean": -2.5, "tensor": [[-3.4, 0, 0], [0, -2.27, 0], [0, 0, -1.83]]}, {"site": "Cl", "mean": -1.36, "tensor": [[-1.23, 0, 0], [0, -1.23, 0], [0, 0, -1.61]]}]}, "structure": {"cell": {"a": 4.361, "c": 24.844}, "sites": [["Ba", "2a", 0, 0, 0], ["Ba", "4e", 0, 0, 0.1611], ["Yb", "4e", 0, 0, 0.4158], ["O", "2b", 0, 0, 0.5], ["O", "8g", 0, 0.5, 0.0949], ["Cl", "4e", 0, 0, 0.2954]], "relaxed_in": "r²SCAN", "starting_structure": "a calculated one from the Open Quantum Materials Database"}, "ground_state": {"method": "r²SCAN", "program": "dft", "energy_above_hull_meV_per_atom": 0, "magnetic_order": "antiferromagnetic", "kind_of_order_is_decided_in_this_method": false}, "notes_on_the_results": {"notes": ["Where the gap without exact exchange is narrow or closed, as it is here, HSE06's electronic permittivity can be far off.", "The remaining notes are on the crystal's structure and ground state.", "The magnetic order is undecided, since the lowest states are too close to rank with confidence.", "The gap depends on the order: in r²SCAN and on the same k-points, another state, with a net moment of 2.0 μB per formula unit, has a gap that is 0.27 eV narrower.", "In its magnetic order, a distortion strains the crystal by up to 0.2%, which is averaged out in the structure that is given."]}, "run_times": {"this_property": ["HSE06 single point (24 atoms, 20 k-points, spin-polarised): 13 min on 16 vCPUs (Intel Xeon).", "HSE06 DFPT permittivity and Born charges with their ground state (24 atoms, 20 k-points, spin-polarised): 55 min on 32 vCPUs (Intel Xeon).", "Together these used 33 vCPU-hours."]}}